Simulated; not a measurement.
{"formula": "SrCaSn3", "space_group": "Cmcm", "property": "orbital make-up of the electronic states", "method": {"name": "r²SCAN, with Löwdin's projections of the states", "program": "our DFT code", "known_error": "In our tests on 61 crystals, our DFT code and VASP agreed within 0.05 eV on a centre and 1 point on a share nine times in ten, but another choice of orbitals often changes a share by 10 to 60% of itself, and typically moves a centre by 0.1 eV, or by 0.3 for an early metal's d and 0.7 for a metal's p."}, "notes": ["Our DFT code projects the states on free atoms' orbitals, made orthogonal by Löwdin's method, and our own script averages over energy, so counts and shares are approximate.", "A shell's centre is the mean energy of the middle 80% of its filled states, over all its element's atoms, and its marks are the means around their 10% and 90% points. Its count includes its share of the bonds, so a formally empty shell has one too.", "Energies are from the Fermi level, and states are counted down to −17 eV. A shell may have gaps between its marks, so its centre is a mean and needn't be a level. Weight in a distant band can pull a mark far out, and the centre too.", "Densities of states are of both spins, and are converged to about 5%, except beside narrow peaks and in dips. Those at the Fermi level are averaged over about 0.1 eV, so beside a steep edge they take in its tail.", "The rest of the states lies in shells that aren't named, such as most elements' outer s, or in no orbital, as between the atoms. Most metals' empty p shells aren't projected on, so their neighbours' counts and shares take in part of that weight.", "The empty d shells of Sr and Ca are projected on for the shares, and not for the counts.", "The d shells of Sr and Ca are wide enough to take in part of the neighbours' states, so their weight at the Fermi level can be too high.", "These states are calculated without spin–orbit coupling, which would split Sn 5p."], "structure": {"cell": {"a": 4.771, "b": 30.542, "c": 4.458}, "sites": [["Sr", "4c", 0, 0.0799, 0.25], ["Ca", "4c", 0, 0.7956, 0.25], ["Sn", "4c", 0, 0.3715, 0.25], ["Sn", "4c", 0, 0.4712, 0.25], ["Sn", "4c", 0, 0.6895, 0.25]], "relaxed_in": "r²SCAN", "starting_structure": "a calculated one from the Alexandria database"}, "values": {"filled_shells": {"Sn 5s": {"electrons_per_atom": 1.6, "centre_eV": -7.29, "lower_mark_eV": -9.4, "upper_mark_eV": -2.8}, "Sn 5p": {"electrons_per_atom": 3.2, "centre_eV": -2.3, "lower_mark_eV": -6.0, "upper_mark_eV": -0.6}}, "states_at_the_fermi_level_per_eV_per_atom": 0.28, "mean_states_per_eV_per_atom_in_ranges_from_the_fermi_level": {"−1.5 to 0 eV": 0.52, "−0.3 to 0 eV": 0.36, "0 to 0.3 eV": 0.3, "0 to 1.5 eV": 0.48}, "shares_at_the_fermi_level_percent": {"Sn 5p": 56, "Sr 4d": 16, "Ca 3d": 15, "Sn 5s": 8, "the rest": 5}, "states_at_the_fermi_level_per_eV_per_atom_of_its_element": {"Sr 4d": 0.23, "Ca 3d": 0.21, "Sn 5s": 0.04, "Sn 5p": 0.26}}, "ground_state": {"method": "r²SCAN", "program": "our DFT code", "energy_above_hull_meV_per_atom": 70, "magnetic_order": "none"}, "notes_on_the_results": {"notes": ["Within 1.5 eV of the Fermi level the density of states, per eV and atom and averaged over about 0.1 eV, is highest (0.71) at −1.40 eV. It stays above half of that from −2.98 to −0.12 eV, which reaches beyond those 1.5 eV. Within 1.5 eV of the Fermi level it is lowest (0.28) at +0.05 eV."]}, "run_times": {"this_property": ["Our DFT code, r²SCAN single point with density of states, 2 runs (10 atoms, 8×8×8 k-mesh, 2,940-point k-mesh for the density of states): 43 s to 1.9 min each on 16 vCPUs.", "Of these, the runs added for the analysis of the shells (methods run: r²SCAN) used 11 vCPU-minutes.", "Of these, the runs added for the analysis of the Fermi level (methods run: r²SCAN) used 30 vCPU-minutes.", "A calculation may also rest on runs that weren't added for it."]}}